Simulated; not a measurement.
{"formula": "TaNb2Fe5B2", "space_group": "P4/mbm", "property": "Bader charges", "method": {"name": "r²SCAN, with Bader's analysis of the density", "program": "our DFT code", "known_error": "In our tests on over 100 crystals, our DFT code's and VASP's mean charges of an element differed by 0.01 e in the median, and by about 0.3 e at most, in perchlorates, where our DFT code's match a calculation with all the electrons."}, "notes": ["Sites are numbered by element in the order of the structure's list, and are given only where an element's atoms differ by 0.05 e or more.", "A Bader charge is not an oxidation state: in a salt it's usually smaller, and in an alloy it also counts how the atoms share the space.", "Our own script averages the atoms' charges, and gives any maximum of the density on a bond between two like atoms of a non-metal or metalloid to those atoms.", "Electrons between the atoms, as in an electride, count as an atom's unless the density has a maximum there.", "The values leave out spin–orbit coupling.", "The remaining notes are on the crystal's structure and ground state.", "r²SCAN puts the magnetic metals Cr, Fe and Co too low in energy beside many of their compounds, so one that has been made can seem unstable, most of all where that element is among its competing phases.", "r²SCAN can give a metal moments that are too large, or that the real one lacks, and can choose the wrong order."], "caution": "The crystal's structure or ground state is in some doubt; see the notes after the results.", "values": {"mean_charges_e": {"Ta": 0.89, "Nb": 1.25, "Fe": -0.38, "B": -0.75}, "charges_of_unlike_sites_e": {"Fe1": -0.17, "Fe2": -0.43}, "mean_basin_volumes_Å3": {"Ta": 13.7, "Nb": 12.8, "Fe": 11.7, "B": 8.4}}, "structure": {"cell": {"a": 8.72, "c": 3.014}, "sites": [["Ta", "2a", 0, 0, 0], ["Nb", "4g", 0.1752, 0.6752, 0], ["Fe", "2c", 0, 0.5, 0.5], ["Fe", "8j", 0.0696, 0.2224, 0.5], ["B", "4g", 0.3815, 0.8815, 0]], "relaxed_in": "r²SCAN", "starting_structure": "a calculated one from the Alexandria database"}, "ground_state": {"method": "r²SCAN", "program": "our DFT code", "energy_above_hull_meV_per_atom": 154, "magnetic_order": "ferrimagnetic", "kind_of_order_is_decided_in_this_method": false}, "notes_on_the_results": {"notes": ["The remaining notes are on the crystal's structure and ground state.", "The magnetic order is undecided, since the lowest states are too close to rank with confidence."]}, "run_times": {"this_property": ["Our DFT code, r²SCAN single point with Bader charges (20 atoms, 352 k-points, spin-polarised): 1.9 min on 16 vCPUs (Intel Xeon)."]}}